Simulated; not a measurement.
{"formula": "Nb2V5Mo4", "space_group": "P-1", "property": "electric field gradients and quadrupole couplings", "method": {"name": "r²SCAN", "program": "dft", "known_error": "In our tests on 74 crystals, 83 quadrupole couplings of various elements lay typically 10% from the measured ones, and within 25% four times in five, though small ones can be far off."}, "notes": ["The gradients are for atoms at rest. Vzz is the tensor's principal value of largest size. A coupling is the size of eQVzz/h, for the isotope's tabulated quadrupole moment Q (Stone, IAEA, INDC(NDS)-0833, 2021). A site's number counts its element's sites in the structure's order."], "caution": "Some of these results are doubtful; see the notes after them.", "structure": {"cell": {"a": 2.743, "b": 6.641, "c": 9.158, "alpha": 92.29, "beta": 95.2, "gamma": 97.5}, "sites": [["Nb", "2i", 0.0874, 0.8152, 0.4502], ["V", "1a", 0, 0, 0], ["V", "2i", 0.381, 0.2707, 0.8263], ["V", "2i", 0.4446, 0.0868, 0.2597], ["Mo", "2i", 0.1868, 0.6421, 0.9141], ["Mo", "2i", 0.2621, 0.4499, 0.3544]], "relaxed_in": "r²SCAN", "starting_structure": "a calculated one from the Alexandria database"}, "values": {"sites": {"Nb": {"Vzz_1e21_V_per_m2": -3.88, "asymmetry": 0.74, "Vzz_axis": "at 81° to its shortest bond (to Mo)", "isotope": "93Nb", "quadrupole_coupling_size_MHz": 30.0, "highest_NQR_line_MHz": 4.77}, "V1": {"Vzz_1e21_V_per_m2": -1.0, "asymmetry": 0.32, "isotope": "51V", "quadrupole_coupling_size_MHz": 1.26, "highest_NQR_line_MHz": 0.266}, "V2": {"Vzz_1e21_V_per_m2": 0.67, "asymmetry": 0.12, "isotope": "51V", "quadrupole_coupling_size_MHz": 0.848, "highest_NQR_line_MHz": 0.181}, "V3": {"Vzz_1e21_V_per_m2": 0.48, "asymmetry": 0.36, "isotope": "51V", "quadrupole_coupling_size_MHz": 0.608, "highest_NQR_line_MHz": 0.129}, "Mo1": {"Vzz_1e21_V_per_m2": 2.66, "asymmetry": 0.93, "isotope": "95Mo", "quadrupole_coupling_size_MHz": 1.41, "highest_NQR_line_MHz": 0.379}, "Mo2": {"Vzz_1e21_V_per_m2": -3.0, "asymmetry": 0.53, "isotope": "95Mo", "quadrupole_coupling_size_MHz": 1.6, "highest_NQR_line_MHz": 0.457}}}, "ground_state": {"method": "r²SCAN", "program": "dft", "energy_above_hull_meV_per_atom": 72, "magnetic_order": "none"}, "notes_on_the_results": {"notes": ["By Löwdin's projections, Nb's d orbitals hold 4.49 electrons, and dxy + dx²−y² − (dxz + dyz)/2 − dz² is +0.04, with z along the axis of Vzz. These counts move charge from anions to cations, so they compare only between sites with like neighbours, and to about 0.03 electron. A positive imbalance makes Vzz more positive, but uneven p orbitals, which aren't counted, often outweigh it.", "At V1, V2, V3, Mo1 and Mo2, a coarser mesh of k-points may change the gradient by up to a quarter, or by 0.04 × 10²¹ V/m² where it is small.", "Where the asymmetry is near 1, Vzz's sign and axis say little."]}, "run_times": {"this_property": ["r²SCAN single point with electric field gradients, 2 runs (11 atoms): 17 s (576 k-points) and 52 s (1,260 k-points) on 16 vCPUs (AMD EPYC).", "r²SCAN single point (11 atoms, 576 k-points): 33 s on 16 vCPUs (Intel Xeon).", "Together these used 27 vCPU-minutes."]}}